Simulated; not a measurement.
{"formula": "VCrPd6", "space_group": "P4/mmm", "property": "magnetocrystalline anisotropy and orbital moments", "method": {"name": "r²SCAN with spin–orbit coupling, in the projected form, by second variation, summed by tetrahedra", "program": "dft", "known_error": "On 20 ferromagnetic metals in our tests, given their measured structures and orders, it had the measured easy direction for 16 and the anisotropy constant within a factor of two for 10, but another order can reverse its sign. r²SCAN has no unique form for spins that can tilt. On 60 random magnets with small cells, in the DFT code but with smearing, older PAW data and coarser k-meshes, the spin–orbit part in its multicollinear form, which we trust less, differed from the projected form's by a median of 21%, and had the other sign for 6. In the projected form, second variation came within 10% of self-consistent runs for 56 of the 58 of those that had both."}, "notes": ["In the calculated order, spins are opposed in all of the Cr–Cr pairs at 3.88 Å and in all of the V–V pairs at 3.88 Å. The real crystal's pattern can be another.", "The anisotropy is for 0 K, and includes the dipolar energy. We haven't tested the orbital moments against measurements.", "The remaining notes are on the crystal's structure and ground state.", "r²SCAN can give a metal moments that are too large, or that the real one lacks, and can choose the wrong order."], "values": {"anisotropy_constant_MJ_per_m3": 0.1, "anisotropy_energy_meV_per_magnetic_atom": 0.038, "easy_axis": "c", "direction_is_clear_of_the_k_point_error": true, "orbital_moments_μB": {"spins along c": {"V": 0.011, "Cr": -0.001}, "spins along a": {"V": 0.009, "Cr": 0.005}}}, "structure": {"cell": {"a": 3.877, "c": 7.812}, "sites": [["V", "1a", 0, 0, 0], ["Cr", "1b", 0, 0, 0.5], ["Pd", "1c", 0.5, 0.5, 0], ["Pd", "1d", 0.5, 0.5, 0.5], ["Pd", "4i", 0, 0.5, 0.2455]], "relaxed_in": "r²SCAN", "starting_structure": "a calculated one from the Alexandria database"}, "ground_state": {"method": "r²SCAN", "program": "dft", "energy_above_hull_meV_per_atom": 0, "magnetic_order": "antiferromagnetic"}, "notes_on_the_results": {"notes": ["Spin–orbit coupling is added to the collinear state by second variation. In r²SCAN the spin moments within atomic spheres are V ±1.85, Cr ±3.51 μB. The magnetic atoms are taken to be those of V and Cr.", "The easy axis is c. Spins at right angles to it, along a, cost 0.0377 meV per magnetic atom more, so K = 0.103 MJ/m³, to within about 0.040 from the k-points and how they are summed.", "In meV per magnetic atom, the energy along a less that along c is made of +0.057 from spin–orbit coupling in second variation with smearing, −0.022 from removing the smearing and +0.003 from the dipolar fields between the atoms (without a sample's shape). Half the change in each element's spin–orbit energy is V −0.010, Cr +0.043, Pd +0.027. That splits what two elements cause together equally between them, and would add up to the first part if second order were exact.", "Orbital moments are means over a site's atoms, projected on orthogonalised (Löwdin) atomic orbitals, in second variation, and positive where parallel to the atom's spin.", "The dipolar part is summed over the spin density of the run without spin–orbit coupling. It leaves out each atom's field on itself, taking an atom to be all the points that lie nearest to it. With touching spheres as the atoms, it would be +0.0031 meV per magnetic atom, in place of +0.0029.", "In its projected form, r²SCAN sees the spin density only along the direction that is being tested, so a tilt of the spins away from that direction has no exchange field.", "The finest k-mesh has 1,960 points. The directions' energies are summed on it by tetrahedra, which have no smearing but converge more slowly with the k-mesh. The density, the spin and orbital moments and the elements' shares have a Gaussian smearing of 0.1 eV. The PAW data and the cutoff, of 528 eV, are the defaults of the DFT code."]}, "run_times": {"this_property": ["r²SCAN single point (16 atoms, 245 k-points, spin-polarised): 45 s on 8 vCPUs (Intel Xeon).", "NumPy and SciPy, dipolar sum over the spin density: 10 s on 8 vCPUs (Intel Xeon).", "r²SCAN single point with force-theorem magnetic anisotropy, continued from the converged state (16 atoms, 245 k-points, 1,960-point k-mesh for the non-self-consistent bands, spin-polarised): 8.9 min on 8 vCPUs (Intel Xeon).", "Together these used 79 vCPU-minutes."]}}